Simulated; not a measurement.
{"title": "Cl• breaking the Sn–Si back bond of (*Si)₂SnCl₂, from the Sn side, on Si(100)-(2×1), with one Cl on each dimer atom (after 1 Cl₂)", "sort": "a radical's attack on a back bond", "process": "chemical etching, by neutral molecules or atoms in a vacuum, with no ions, light or solvent", "equation": "(*Si)₂SnCl₂ + Cl(g) → (*Si)SnCl₃ + *Si•", "notation": "A star marks an atom that is bound to the rest of the solid, a dot a dangling bond, and (g) one molecule or atom in the gas.", "surface": "Si(100)-(2×1), with one Cl on each dimer atom. Sn took the place of the reacting Si atom. The surface had already been through (*Si)₂(*SiCl)SnCl + Cl₂(g) → (*Si)₂SnCl₂ + *SiCl₂. Each earlier step gave the lowest such product that a search found, whatever its barrier.", "molecules": ["Cl, chlorine atom"], "series": [{"series": "A radical breaks one of a surface atom's bonds (the etchant: Cl; the surface: Si(100)-(2×1), with one Cl on each dimer atom; the site: 1; the bond: to *Si (a back bond); the atom's end groups: Cl₂; the atom's bonds to the solid: 2; the atom that the radical attacks: the reacting one; the earlier steps: 1 × Cl₂)", "what_changes": "the reacting element", "here": "Sn"}, {"series": "A radical breaks one of a surface atom's bonds (the etchant: Cl; the surface: Si(100)-(2×1), with one Cl on each dimer atom; the site: 1; the atom's end groups at first: Cl; the atom that the radical attacks: the reacting one; the reacting element: Sn; the kind of bond: one to the solid; the earlier steps' gas: Cl₂)", "what_changes": "the number of earlier steps on that atom, and where an atom has unlike bonds the one that breaks", "here": "1, (*Si)₂SnCl₂, bond to *Si (a back bond)"}, {"series": "A radical breaks one of a surface atom's bonds (the etchant: X; the surface: Si(100)-(2×1), with one X on each dimer atom; the site: 1; the bond: to *Si (a back bond); the atom's end groups: X₂; the atom's bonds to the solid: 2; the atom that the radical attacks: the reacting one; the earlier steps: 1 × X₂; the reacting element: Sn)", "what_changes": "the halogen X", "here": "Cl"}], "method": {"slab": "The slab was cut from the bulk crystal, with 7 atomic layers and an H-capped back. The lowest 2 layers and their H are held. For this record DFT relaxed all but the 32 held atoms of the slab's 82 (SnSi₅₅H₁₆Cl₁₀), in a periodic cell of 10.87 by 10.87 Å at 90° (1.18 nm²) that is 27.5 Å high.", "dft": "Plane-wave PAW DFT, with a cutoff of 510 eV (around which the plane waves fade out), a 2×2 mesh of k-points shifted from Γ by 0.5 and 0.5 of a step, Gaussian smearing of 0.01 eV and a dipole correction. Each gas is one molecule in a box, at the same cutoff. Structures were converged on r²SCAN+rVV10's own forces, to 0.03 eV/Å unless a doubt says otherwise, by our optimiser, in which a learned potential only chooses the next point. Each energy is then a single point with a search for lower electronic states, magnetic ones included. The values in HSE06-D3(BJ), rev-vdW-DF2 and RPBE are such single points on r²SCAN+rVV10's structures, and not those methods' own minima or saddles. RPBE has no dispersion term, so can put a state that dispersion binds, as it does a large adsorbed molecule, far too high.", "search": "Paths were searched with the potential PET-MAD (PET-MAD-S 1.6, learned from r²SCAN without spin), with D3(BJ) added. From 2 choices of reacting atoms it relaxed 97 poses with the bonds half made, tried to climb from 3 of them to saddles, and drove the bonds from 10 other starts, and found 10 paths, repeats included. The lowest paths, if any, were then tried in DFT. Each saddle has a negative curvature in DFT, and was followed down on both sides. A lower path, or another reaction altogether, may exist. Any barrier between the gas and the path's start wasn't searched for in DFT. Beside those counts, a second search from 23 new starts, with another learned potential, offered DFT two further paths. Paths that begin after some other reaction were refused. The lowest product was also sought by a second search, from new starts. Products with no other broken bond were also sought from every side of the bond. DFT's best path from those searches began with the radical already bound, with its top at -1.54 eV from the reactants apart in r²SCAN+rVV10. In a further try DFT led the etchant to the bond along 5 open lines, which PET-MAD had helped to choose. On a line, one of the etchant's atoms was held near points 0.2 Å apart while the rest relaxed roughly, and was then let go. Saddles were sought freely from the humps of any line that ended as asked. Of 5 starts, 4 gave the step's new bonds with no other change, and 1 took the etchant to another atom or bond. The path that is given came from that try.", "zero_point_terms": "They are harmonic, from the vibrations of 10 atoms at and around the reacting bonds, with all the others held.", "warnings": "The optimiser's points go through the program's interface for dynamics, which can warn of a trajectory's energy whenever the search jumps to an unrelated structure. A real change of electronic state at a given structure shows against its single point, and is then listed as a doubt."}, "known_errors": ["For five abstractions of H from silanes and germane by H or Br atoms in the gas, whose measured activation energies are 0.03 to 0.22 eV, r²SCAN+rVV10 and HSE06-D3(BJ) gave no barrier, and CCSD(T) on r²SCAN+rVV10's paths was 67% too low, so all missed our mark. The highest step of one atom's removal didn't predict the measured activation energies of eight whole etches of Si and SiO₂, and missed our mark. Three of those, all by halogens or their atoms, had a stage for which no path to a stable product was found, and the other five were off by 0.8 eV on average (about 80%).", "In a random 44 steps with a whole barrier, a harder search from another seed moved that by a mean 0.04 eV (3%), and lowered no highest saddle by over 0.05 eV, but in two it found only a barrier 0.3 or 0.5 eV (5 or 48%) higher. Of eight with a partial or stray path, it lowered one by 1.05 eV (75% of those barriers' mean). Of 11 with no barrier, it gave a saddle in one. ", "Energies are electronic ones, extrapolated to no smearing, with no zero-point, thermal or entropy terms and no spin–orbit coupling. They hold for this slab and coverage, and the slab's size wasn't varied for this case.", "A surface that earlier steps prepared may not be in its lowest form. ", "A radical's barrier depends on the side from which it comes, and even a harder search can miss the best side. "], "doubts": ["Semilocal DFT spreads an unpaired electron too widely, which usually lowers a radical's barriers, and can remove them.", "Spin–orbit coupling is left out. It lowers a free halogen atom more than a bound one, so energies from the gas are too low, slightly for Cl and most for I.", "Some of these results are doubtful; see the notes after them."], "reacting_bonds": {"mechanism_searched": "The radical binds to the reacting Sn atom, and the bond parts. An attack on the bond's other atom is another step.", "site_and_mechanism": "directly", "bonds_to_form": ["Sn49–Cl83"], "bonds_to_break": ["Sn49–Si41"]}, "outcome": "Two saddles were found on the path. A free etchant may well be drawn to another atom first.", "values": [{"quantity": "barrier", "definition": "The energy of saddle 1 less that of the path's start. It's the path's largest rise from a minimum to a later saddle. Each method takes its own largest such value, among the sound states that it calculated, so in rev-vdW-DF2 it's from intermediate 1 to saddle 2.", "eV": {"r²SCAN+rVV10": 0.07, "HSE06-D3(BJ)": 0.14, "rev-vdW-DF2": 0.07, "RPBE": 0.21}, "agreement": "The slab's 3 methods with dispersion span 0.07 eV.", "zero_point_term_to_add_eV": {"r²SCAN+rVV10": -0.01}}, {"quantity": "saddle's energy from the gas", "definition": "The energy of saddle 1 less that of the reactants apart. It's negative where the saddle lies below the gas's level.", "eV": {"r²SCAN+rVV10": -0.4, "HSE06-D3(BJ)": -0.23, "rev-vdW-DF2": -0.54, "RPBE": -0.01}, "agreement": "The slab's 3 methods with dispersion agree on the sign, and span 0.31 eV, or 78% of r²SCAN+rVV10's value.", "zero_point_term_to_add_eV": {"r²SCAN+rVV10": 0.01}}, {"quantity": "reverse barrier", "definition": "The energy of saddle 1 less that of the path's end. It's the largest such rise on the way back from the path's end.", "eV": {"r²SCAN+rVV10": 1.42, "HSE06-D3(BJ)": 1.47, "rev-vdW-DF2": 1.19, "RPBE": 1.1}, "agreement": "The slab's 3 methods with dispersion span 0.28 eV, or 20% of r²SCAN+rVV10's value.", "zero_point_term_to_add_eV": {"r²SCAN+rVV10": -0.02}}, {"quantity": "largest rise", "definition": "Each method's own largest rise from one state to a later one, between the reactants and the products, among the states that it calculated. In r²SCAN+rVV10 it's from the path's start to saddle 1.", "eV": {"r²SCAN+rVV10": 0.07, "HSE06-D3(BJ)": 0.14, "rev-vdW-DF2": 0.07, "RPBE": 0.21}, "agreement": "The slab's 3 methods with dispersion span 0.07 eV.", "zero_point_term_to_add_eV": {"r²SCAN+rVV10": -0.01}}, {"quantity": "adsorption energy", "definition": "The energy of the path's start less that of the reactants apart. It's negative where the gas binds, before it reacts. Only places near the reacting sites were searched.", "eV": {"r²SCAN+rVV10": -0.48, "HSE06-D3(BJ)": -0.37, "rev-vdW-DF2": -0.57, "RPBE": -0.22}, "agreement": "The slab's 3 methods with dispersion agree on the sign, and span 0.20 eV, or 42% of r²SCAN+rVV10's value. RPBE, without dispersion, has the same sign as r²SCAN+rVV10.", "zero_point_term_to_add_eV": {"r²SCAN+rVV10": 0.01}}, {"quantity": "reaction energy", "definition": "The energy of the path's end less that of the reactants apart. It's negative where the step releases energy. The product is the minimum in which this path ends, and may not be the lowest.", "eV": {"r²SCAN+rVV10": -1.82, "HSE06-D3(BJ)": -1.7, "rev-vdW-DF2": -1.73, "RPBE": -1.11}, "agreement": "The slab's 3 methods with dispersion agree on the sign, and span 0.12 eV, or 7% of r²SCAN+rVV10's value. RPBE, without dispersion, has the same sign as r²SCAN+rVV10.", "zero_point_term_to_add_eV": {"r²SCAN+rVV10": 0.03}}], "notes": ["HSE06-D3(BJ)'s values are less sure, since the program warned of saddle 2 and the path's end (dispersion reference change)."], "states": {"about": "All of these are r²SCAN+rVV10's, unless a key names another method. An atom's number is its place in the cell, and a bonded neighbour is any atom within about 1.3 times the sum of the covalent radii, which at a saddle can be a mere contact. Energies count from the surface before the step, with any arriving gas far away. An imaginary wavenumber is from DFT's curvature along a direction that the optimiser's model gave, so its size is a lower limit. Bader's charges are left out where their basins were doubtful, and on a slab with covalent bonds between like atoms, where their signs can mislead. Löwdin's are on another scale, and are too positive by the electrons that their orbitals miss, as their mean shows. Atoms' moments are Hirshfeld's. A slab's gap and edges are those of the whole thin slab at its k-points, surface states and underside included, so they aren't the material's own. Those points omit Γ, so they can overstate even the slab's gap, and serve only to compare states. The dipole is the whole cell's, and is positive where its positive end is on top.", "in_order": [{"state": "the surface before the step", "is": "a minimum", "lengths_Å": {"Sn49–Si41": 2.66}, "bonded_neighbours_Å": {"Si41": "Si50 2.35, Si34 2.35, Si37 2.39, Sn49 2.66", "Sn49": "Cl81 2.36, Cl73 2.48, Cl82 2.78, Si48 2.59, Si41 2.66"}, "loewdin_charges_e": {"Si41": -0.07, "Sn49": 0.78, "mean of all atoms": 0.04}, "gap_eV": {"r²SCAN+rVV10": 1.33, "HSE06-D3(BJ)": 1.77}, "band_edges_from_the_vacuum_eV": {"r²SCAN+rVV10": {"highest_filled": -6.2, "lowest_empty": -4.86}, "HSE06-D3(BJ)": {"highest_filled": -6.51, "lowest_empty": -4.74}}, "dipole_e_Å": -0.74}, {"state": "the arriving gas", "is": "an atom of Cl", "bonded_neighbours_Å": {"Cl83": "none"}, "loewdin_charges_e": {"Cl83": 0.01, "mean of all atoms": 0.01}, "moments_muB": {"molecule": 1.0, "Cl83": 1.0}}, {"state": "the path's start", "is": "a minimum", "energy_eV": -0.48, "lengths_Å": {"Sn49–Cl83": 3.89, "Sn49–Si41": 2.65}, "bonded_neighbours_Å": {"Si41": "Si50 2.35, Si34 2.35, Si37 2.39, Sn49 2.65", "Sn49": "Cl81 2.41, Cl73 2.45, Cl82 2.75, Si48 2.59, Si41 2.65", "Cl83": "none"}, "loewdin_charges_e": {"Si41": -0.07, "Sn49": 0.77, "Cl83": -0.23, "mean of all atoms": 0.04}, "moments_muB": {"cell": 1.0, "Cl83": 0.71, "Cl81": 0.24}, "gap_eV": {"r²SCAN+rVV10": 0.74, "HSE06-D3(BJ)": 1.38}, "dipole_e_Å": -1.05}, {"state": "saddle 1", "is": "a saddle", "energy_eV": -0.4, "lengths_Å": {"Sn49–Cl83": 3.31, "Sn49–Si41": 2.69}, "angles_deg": {"Si41–Sn49–Cl83": 150}, "imaginary_wavenumber_per_cm": 76, "bonded_neighbours_Å": {"Si41": "Si50 2.35, Si34 2.35, Si37 2.39, Sn49 2.69", "Sn49": "Cl81 2.39, Cl73 2.45, Cl82 2.74, Si48 2.61, Si41 2.69", "Cl83": "none"}, "loewdin_charges_e": {"Si41": -0.07, "Sn49": 0.79, "Cl83": -0.25, "mean of all atoms": 0.04}, "moments_muB": {"cell": 1.0, "Cl83": 0.62, "Cl81": 0.18}, "gap_eV": {"r²SCAN+rVV10": 0.27, "HSE06-D3(BJ)": 0.72}, "dipole_e_Å": -0.96}, {"state": "intermediate 1", "is": "a minimum", "energy_eV": -1.59, "lengths_Å": {"Sn49–Cl83": 2.45, "Sn49–Si41": 2.9}, "bonded_neighbours_Å": {"Si41": "Si34 2.37, Si50 2.37, Si37 2.38, Sn49 2.90", "Sn49": "Cl81 2.35, Cl73 2.41, Cl83 2.45, Cl82 2.83, Si48 2.72, Si41 2.90", "Cl83": "Sn49 2.45"}, "loewdin_charges_e": {"Si41": -0.04, "Sn49": 0.85, "Cl83": -0.33, "mean of all atoms": 0.04}, "gap_eV": {"r²SCAN+rVV10": 0.0, "HSE06-D3(BJ)": 0.0}, "dipole_e_Å": -0.88}, {"state": "intermediate 2", "is": "a minimum", "energy_eV": -1.57, "lengths_Å": {"Sn49–Cl83": 2.44, "Sn49–Si41": 2.83}}, {"state": "saddle 2", "is": "a saddle", "energy_eV": -1.54, "lengths_Å": {"Sn49–Cl83": 2.41, "Sn49–Si41": 3.15}, "angles_deg": {"Si41–Sn49–Cl83": 141}, "imaginary_wavenumber_per_cm": 37, "bonded_neighbours_Å": {"Si41": "Si34 2.36, Si50 2.36, Si37 2.37, Sn49 3.15", "Sn49": "Cl81 2.34, Cl73 2.39, Cl83 2.41, Cl82 2.79, Si48 2.67, Si41 3.15", "Cl83": "Sn49 2.41"}, "loewdin_charges_e": {"Si41": -0.05, "Sn49": 0.87, "Cl83": -0.33, "mean of all atoms": 0.04}, "gap_eV": {"r²SCAN+rVV10": 0.0, "HSE06-D3(BJ)": 0.0}, "dipole_e_Å": -0.88}, {"state": "the path's end", "is": "a minimum", "energy_eV": -1.82, "lengths_Å": {"Sn49–Cl83": 2.33, "Sn49–Si41": 3.88}, "bonded_neighbours_Å": {"Si41": "Si50 2.33, Si34 2.33, Si37 2.34", "Sn49": "Cl83 2.33, Cl73 2.35, Cl81 2.38, Cl82 2.82, Si48 2.64", "Cl83": "Sn49 2.33"}, "loewdin_charges_e": {"Si41": 0.02, "Sn49": 0.95, "Cl83": -0.28, "mean of all atoms": 0.04}, "moments_muB": {"cell": 1.0, "Si41": 0.46}, "gap_eV": {"r²SCAN+rVV10": 0.83, "HSE06-D3(BJ)": 1.18}, "dipole_e_Å": -0.76}]}, "structures": {"about": "Positions in Å of the reacting groups and the atoms that hold them, with the vacuum along +z. The minima and saddles are r²SCAN+rVV10's. The slab is periodic in its plane, so two bonded atoms may be printed a cell apart.", "the path's start": "Si34 2.73 8.19 12.40; Si37 5.34 5.45 12.33; Si41 4.12 6.89 13.79; Si48 1.35 3.87 13.74; Sn49 2.47 5.54 15.38; Si50 5.97 7.73 14.97; Cl73 0.14 5.57 16.11; Cl81 3.01 6.38 17.57; Cl82 4.24 3.70 16.41; Cl83 2.22 4.30 19.06", "saddle 1": "Si34 2.74 8.19 12.42; Si37 5.33 5.45 12.33; Si41 4.08 6.85 13.82; Si48 1.33 3.87 13.77; Sn49 2.45 5.50 15.47; Si50 5.95 7.72 14.96; Cl73 0.07 5.60 16.06; Cl81 2.99 6.44 17.59; Cl82 4.48 3.90 16.37; Cl83 1.92 3.89 18.31", "saddle 2": "Si34 2.73 8.16 12.46; Si37 5.38 5.42 12.34; Si41 4.08 6.76 13.80; Si48 1.27 3.90 13.72; Sn49 2.31 5.15 15.84; Si50 5.93 7.68 14.94; Cl73 -0.04 5.47 16.19; Cl81 2.92 6.70 17.48; Cl82 4.99 4.47 16.23; Cl83 2.39 3.17 17.21", "the path's end": "Si34 2.71 8.15 12.41; Si37 5.40 5.45 12.23; Si41 4.12 6.78 13.67; Si48 1.30 3.90 13.82; Sn49 1.77 4.97 16.18; Si50 5.88 7.70 14.88; Cl73 -0.52 5.40 16.46; Cl81 2.64 7.18 15.98; Cl82 4.45 4.09 16.26; Cl83 2.21 4.62 18.44"}, "notes_on_the_results": {"doubts": ["The layer is crowded, with a Cl of the reacting atom 3.11 Å from another atom's, and the energies include that strain or its relief.", "In intermediate 1, intermediate 2 and saddle 2 the total moment doesn't fit the number of electrons, since levels are partly filled over the k-points. That is no true spin state of one reacting site.", "The single point of intermediate 2 has a force of 0.24 eV/Å, where the run that made its structure had 0.03.", "The single point of saddle 2 has a force of 0.20 eV/Å, where the run that made its structure had 0.02."]}, "run_times": ["r²SCAN+rVV10 relaxation, with the learned potential PET-MAD choosing the steps, 13 runs (80 to 83 atoms): 33 to 881 s each on 16 vCPUs (AMD EPYC, AMD EPYC 9755, Intel Xeon).", "r²SCAN+rVV10 single point, with a search for lower electronic states, 23 runs (80 to 83 atoms): 65 to 556 s each on 16 vCPUs (AMD EPYC, AMD EPYC 9755, Intel Xeon, Intel Xeon 6975P-C, Intel Xeon Platinum 8488C).", "search for the lowest product with the learned potential PET-MAD and D3(BJ), 2 runs (82 to 83 atoms): 180 to 215 s each on 16 vCPUs (AMD EPYC, Intel Xeon).", "r²SCAN+rVV10 relaxation of a molecule in the DFT code, with the learned potential PET-MAD choosing the steps, 2 runs (1 to 2 atoms): 10 to 75 s each on 8 vCPUs (AMD EPYC).", "r²SCAN+rVV10 single point of a molecule in the DFT code, with a search for lower electronic states, 2 runs (1 to 2 atoms): 13 to 127 s each on 8 vCPUs (AMD EPYC).", "relaxations with the learned potential PET-MAD and D3(BJ) (82 atoms): 166 s on 8 vCPUs (AMD EPYC).", "search for the step's paths with the learned potential PET-MAD and D3(BJ) (83 atoms): 1,156 s on 16 vCPUs (Intel Xeon).", "starts for a second search with the learned potential PET-MAD and D3(BJ) (83 atoms): 147 s on 8 vCPUs (AMD EPYC).", "searches for saddles and their ends with a learned potential, and not DFT (83 atoms): 89 s on one shared H100.", "single points on a second search's paths with the learned potential PET-MAD and D3(BJ) (83 atoms): 55 s on 4 vCPUs (AMD EPYC).", "r²SCAN+rVV10 search for saddles and their ends in the DFT code, with the learned potential PET-MAD choosing the steps, 2 runs (83 atoms): 1,621 to 23,904 s each on 16 vCPUs (AMD EPYC, Intel Xeon).", "first guesses at the step's saddles with the learned potential PET-MAD and D3(BJ) (83 atoms): 139 s on 16 vCPUs (AMD EPYC).", "relaxations with a learned potential, and not DFT (83 atoms): 23 s on one shared H100.", "checks of the proposed structures with the learned potential PET-MAD and D3(BJ) (83 atoms): 15 s on 8 vCPUs (AMD EPYC).", "rev-vdW-DF2 single point, with a search for lower electronic states, 3 runs (82 to 83 atoms): 87 to 233 s each on 16 vCPUs (AMD EPYC, Intel Xeon, Intel Xeon Platinum 8259CL).", "RPBE single point, with a search for lower electronic states, 3 runs (82 to 83 atoms): 48 to 163 s each on 16 vCPUs (AMD EPYC, Intel Xeon).", "HSE06-D3(BJ) single point, with a search for lower electronic states, 3 runs (82 to 83 atoms): 17 to 19 s each on one H100.", "rev-vdW-DF2 single point of a molecule in the DFT code, with a search for lower electronic states (1 atoms): 102 s on 8 vCPUs (AMD EPYC).", "RPBE single point of a molecule in the DFT code, with a search for lower electronic states (1 atoms): 35 s on 8 vCPUs (AMD EPYC).", "HSE06-D3(BJ) single point of a molecule in the DFT code, with a search for lower electronic states (1 atoms): 33 s on 8 vCPUs (AMD EPYC).", "rev-vdW-DF2 single points on 3 structures in the DFT code, with a search for lower electronic states (83 atoms): 293 s on 16 vCPUs (AMD EPYC).", "RPBE single points on 3 structures in the DFT code, with a search for lower electronic states (83 atoms): 415 s on 16 vCPUs (Intel Xeon).", "HSE06-D3(BJ) single points on 3 structures in the DFT code, with a search for lower electronic states (83 atoms): 48 s on one H100.", "r²SCAN+rVV10 force constants by finite differences in the DFT code, 11 runs (82 to 83 atoms): 702 to 3,263 s each on 16 vCPUs (AMD EPYC, AMD EPYC 9755, Intel Xeon, Intel Xeon 6975P-C, Intel Xeon Platinum 8488C).", "r²SCAN+rVV10 force constants by finite differences in the DFT code (1 atoms): 80 s on 8 vCPUs (AMD EPYC).", "search for open lines to the bond with the learned potential PET-MAD and D3(BJ) (83 atoms): 814 s on 16 vCPUs (AMD EPYC).", "r²SCAN+rVV10 search for a direct attack in the DFT code, with the learned potential PET-MAD choosing the steps, 5 runs (83 atoms): 925 to 2,812 s each on 16 vCPUs (AMD EPYC, Intel Xeon).", "search for an intact product with the learned potential PET-MAD and D3(BJ) (83 atoms): 544 s on 16 vCPUs (AMD EPYC).", "rev-vdW-DF2 single points on 5 structures in the DFT code, with a search for lower electronic states (83 atoms): 310 s on 16 vCPUs (AMD EPYC).", "RPBE single points on 5 structures in the DFT code, with a search for lower electronic states (83 atoms): 254 s on 16 vCPUs (AMD EPYC).", "HSE06-D3(BJ) single points on 5 structures in the DFT code, with a search for lower electronic states (83 atoms): 79 s on one H100."]}